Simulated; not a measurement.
{"formula": "Dy6Ni2Sn", "space_group": "Immm", "property": "orbital make-up of the electronic states", "method": {"name": "r²SCAN, with Löwdin's projections of the states", "program": "our DFT code", "known_error": "In our tests on 61 crystals, our DFT code and VASP agreed within 0.05 eV on a centre and 1 point on a share nine times in ten, but another choice of orbitals often changes a share by 10 to 60% of itself, and typically moves a centre by 0.1 eV, or by 0.3 for an early metal's d and 0.7 for a metal's p."}, "notes": ["Our DFT code projects the states on free atoms' orbitals, made orthogonal by Löwdin's method, and our own script averages over energy, so counts and shares are approximate.", "A shell's centre is the mean energy of the middle 80% of its filled states, over all its element's atoms, and its marks are the means around their 10% and 90% points. Its count includes its share of the bonds, so a formally empty shell has one too.", "Energies are from the Fermi level, and states are counted down to −12 eV, or −17 for Dy 5d, Sn 5s and Sn 5p. A shell may have gaps between its marks, so its centre is a mean and needn't be a level. Weight in a distant band can pull a mark far out, and the centre too.", "Densities of states are of both spins, and are converged to about 5%, except beside narrow peaks and in dips. Those at the Fermi level are averaged over about 0.1 eV, so beside a steep edge they take in its tail.", "The rest of the states lies in shells that aren't named, such as most elements' outer s, or in no orbital, as between the atoms. Most metals' empty p shells aren't projected on, so their neighbours' counts and shares take in part of that weight.", "The d shell of Dy is wide enough to take in part of the neighbours' states, so its weight in the filled states and at the Fermi level can be too high.", "These states are calculated without spin–orbit coupling, which would split Sn 5p.", "The remaining notes are on the crystal's structure and ground state.", "Dy is calculated as trivalent, with its 4f electrons held in the core, so their moment and levels are left out. Its PAW file is pslibrary's, regenerated with an added f projector that was set by agreement with VASP.", "The ground state's values with spin–orbit coupling are our DFT code's without it, plus the changes that VASP finds in r²SCAN, since our DFT code can't add it with our PAW files that hold 4f electrons in the core."], "values": {"filled_shells": {"Dy 5d": {"electrons_per_atom": 2.1, "centre_eV": -1.68, "lower_mark_eV": -3.6, "upper_mark_eV": -0.3}, "Ni 3d": {"electrons_per_atom": 8.8, "centre_eV": -2.14, "lower_mark_eV": -2.8, "upper_mark_eV": -1.4}, "Sn 5s": {"electrons_per_atom": 1.4, "centre_eV": -7.81, "lower_mark_eV": -8.2, "upper_mark_eV": -5.4}, "Sn 5p": {"electrons_per_atom": 3.1, "centre_eV": -2.46, "lower_mark_eV": -3.9, "upper_mark_eV": -1.1}}, "states_at_the_fermi_level_per_eV_per_atom": 0.83, "mean_states_per_eV_per_atom_in_ranges_from_the_fermi_level": {"−1.5 to 0 eV": 0.75, "−0.3 to 0 eV": 0.84, "0 to 0.3 eV": 0.83, "0 to 1.5 eV": 1.13}, "shares_at_the_fermi_level_percent": {"Dy 5d": 70, "Ni 3d": 11, "Sn 5p": 4, "the rest": 16}, "states_at_the_fermi_level_per_eV_per_atom_of_its_element": {"Dy 5d": 0.87, "Ni 3d": 0.4, "Sn 5s": 0.035, "Sn 5p": 0.27}}, "structure": {"cell": {"a": 9.252, "b": 9.707, "c": 10.083}, "sites": [["Dy", "8l", 0, 0.2945, 0.2292], ["Dy", "8m", 0.1907, 0, 0.1739], ["Dy", "8n", 0.2949, 0.319, 0], ["Ni", "4g", 0, 0.1461, 0], ["Ni", "4i", 0, 0, 0.3753], ["Sn", "2b", 0, 0.5, 0.5], ["Sn", "2d", 0.5, 0, 0.5]], "relaxed_in": "r²SCAN", "starting_structure": "a calculated one from the Materials Project"}, "ground_state": {"method": "r²SCAN", "program": "our DFT code", "energy_above_hull_meV_per_atom": 37, "magnetic_order_without_4f_moments": "none"}, "notes_on_the_results": {"notes": ["Within 1.5 eV of the Fermi level the density of states, per eV and atom and averaged over about 0.1 eV, is highest (1.65) at +1.10 eV. Within 1.5 eV of the Fermi level it is lowest (0.55) at −0.75 eV."]}, "run_times": {"this_property": ["Our DFT code, r²SCAN single point with density of states (18 atoms, 6×6×6 k-mesh, 10×10×10 k-mesh for the density of states): 90 s on 16 vCPUs (AMD EPYC)."]}}